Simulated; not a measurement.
{"formula": "Pt2Ag8Au", "space_group": "C2/m", "property": "Mössbauer parameters", "of": {"nucleus": "197Au"}, "method": {"name": "r²SCAN", "program": "dft", "known_error": "Those of linear gold(I) were 11 to 38% too small, and those of square-planar gold(III) up to 1.9 mm/s off, most of all where the measured one is near zero."}, "notes": ["Spin–orbit coupling is left out, which can move the gradients at and beside Pt and Au. In our tests it moved some heavy elements' by next to nothing, and Bi's in Bi₂Se₃ by over half."], "values": {"sites": {"Au": {"isomer_shift_mm_per_s": null, "quadrupole_splitting_mm_per_s": 0.19, "Vzz_1e21_V_per_m2": 1.75, "asymmetry": 0.47, "Vzz_axis": "at 50° to its shortest bond (to Ag)"}}}, "structure": {"cell": {"a": 14.686, "b": 4.08, "c": 6.387, "beta": 104.61}, "sites": [["Pt", "4i", 0.2716, 0, 0.369], ["Ag", "4i", 0.0927, 0, 0.4583], ["Ag", "4i", 0.184, 0, 0.9105], ["Ag", "4i", 0.3626, 0, 0.8136], ["Ag", "4i", 0.4519, 0, 0.2721], ["Au", "2a", 0, 0, 0]], "relaxed_in": "r²SCAN", "starting_structure": "a calculated one from the Alexandria database"}, "ground_state": {"method": "r²SCAN", "program": "dft", "energy_above_hull_meV_per_atom": 24, "magnetic_order": "none"}, "notes_on_the_results": {"notes": ["The parameters are for atoms at rest. Velocities are for the γ ray of 77.3 keV. The splitting has the sign of eQVzz, for the ground level's tabulated quadrupole moment Q of +547 mb (Stone, IAEA, INDC(NDS)-0833, 2021).", "At Au the isomer shift comes out as +1.40 mm/s.", "At Au, a coarser mesh of k-points changes the quadrupole splitting by 0.01 mm/s.", "By Löwdin's projections in the DFT code, Au's d orbitals hold 9.81 electrons, and dxy + dx²−y² − (dxz + dyz)/2 − dz² is 0.00, with z along the axis of Vzz. These counts move charge from anions to cations, so they compare only between sites with like neighbours, and to about 0.03 electron. A positive imbalance makes Vzz more positive, but uneven p orbitals, which aren't counted, often outweigh it.", "The isomer shift is against a source in Pt, from the density at the nucleus by a straight line that is fitted to the measured shifts of 12 sites. It misses those by nearly a fifth of their range, so the shift isn't given as a value."]}, "run_times": {"this_property": ["r²SCAN single point with electric field gradients (11 atoms, 1,080 k-points): 63 s on 16 vCPUs (Intel Xeon).", "r²SCAN single point with electric field gradients on a coarser k-mesh as a check (11 atoms, 540 k-points): 70 s on 4 vCPUs (Intel Xeon).", "r²SCAN single point (11 atoms, 540 k-points): 62 s on 16 vCPUs (Intel Xeon).", "Together these used 38 vCPU-minutes."]}}